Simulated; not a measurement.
{"formula": "YBiO3", "space_group": "C2/m", "property": "electric field gradients and quadrupole couplings", "method": {"name": "r²SCAN", "program": "dft", "known_error": "In our tests on 74 crystals, 83 quadrupole couplings of various elements lay typically 10% from the measured ones, and within 25% four times in five, though small ones can be far off."}, "notes": ["The gradients are for atoms at rest. Vzz is the tensor's principal value of largest size. A coupling is the size of eQVzz/h, for the isotope's tabulated quadrupole moment Q (Stone, IAEA, INDC(NDS)-0833, 2021, and for Bi arXiv:2503.19488). A site's number counts its element's sites in the structure's order. The gradients are calculated with harder PAW data than usual, which can change the gradients at elements other than Bi by about a tenth.", "Spin–orbit coupling is left out, which can move the gradients at and beside Bi. In our tests it moved some heavy elements' by next to nothing, and Bi's in Bi₂Se₃ by over half.", "The remaining notes are on the crystal's structure and ground state.", "With spin–orbit coupling a gap in r²SCAN is usually too narrow, so it needn't be nearer the real one than the gap without."], "caution": "Some of these results are doubtful; see the notes after them.", "structure": {"cell": {"a": 12.012, "b": 4.039, "c": 6.728, "beta": 97.13}, "sites": [["Y", "4i", 0.1298, 0, 0.4111], ["Bi", "4i", 0.3681, 0, 0.1423], ["O", "4i", 0.052, 0, 0.7092], ["O", "4i", 0.1894, 0, 0.1058], ["O", "4i", 0.3304, 0, 0.466]], "relaxed_in": "r²SCAN", "starting_structure": "a calculated one from the Alexandria database"}, "values": {"sites": {"Y": {"Vzz_1e21_V_per_m2": -6.11, "asymmetry": 0.13}, "Bi": {"Vzz_1e21_V_per_m2": -53.9, "asymmetry": 0.29, "Vzz_axis": "at 19° to its shortest bond (to O)", "isotope": "209Bi", "quadrupole_coupling_size_MHz": 550, "highest_NQR_line_MHz": 91.1}, "O1": {"Vzz_1e21_V_per_m2": -3.64, "asymmetry": 0.87, "isotope": "17O", "quadrupole_coupling_size_MHz": 2.25, "highest_NQR_line_MHz": 0.608}, "O2": {"Vzz_1e21_V_per_m2": 5.6, "asymmetry": 0.78, "isotope": "17O", "quadrupole_coupling_size_MHz": 3.47, "highest_NQR_line_MHz": 0.95}, "O3": {"Vzz_1e21_V_per_m2": 5.16, "asymmetry": 0.12, "isotope": "17O", "quadrupole_coupling_size_MHz": 3.2, "highest_NQR_line_MHz": 0.956}}}, "ground_state": {"method": "r²SCAN", "program": "dft", "energy_above_hull_meV_per_atom": 74, "magnetic_order": "none"}, "notes_on_the_results": {"notes": ["By Löwdin's projections, Bi's p orbital along the axis of Vzz holds 0.64 electrons, and the two across it 0.53 each on average. These counts move charge from anions to cations, so they compare only between sites with like neighbours, and to about 0.03 electron. In our tests an imbalance of under 0.2 electron followed the gradient poorly.", "Where the asymmetry is near 1, Vzz's sign and axis say little.", "The remaining notes are on the crystal's structure and ground state.", "Another structure of this formula, one built by analogy in space group C2/c, lies 23 meV per atom below the crystal.", "Without spin–orbit coupling, a wide gap in r²SCAN of an oxide of Bi is typically within about 10% of the measured edge of absorption."]}, "run_times": {"this_property": ["r²SCAN single point with electric field gradients (10 atoms, 270 k-points, 800 eV cutoff): 36 s on 4 vCPUs (AMD EPYC).", "r²SCAN single point (10 atoms, 270 k-points): 16 s on 4 vCPUs (AMD EPYC).", "Together these used 3.5 vCPU-minutes."]}}